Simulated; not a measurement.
{"formula": "YbB6", "space_group": "Pm-3m", "property": "sound speeds, the Debye temperature, and rough estimates of the thermal conductivity", "method": {"name": "Christoffel's equation for sound, starting from the crystal as relaxed in r²SCAN+rVV10", "program": "dft", "run_in": "r²SCAN+rVV10", "by_quantity": ["Debye temperature, longitudinal speed of sound, transverse speed of sound: r²SCAN+rVV10, from the elastic constants"], "in_general": "The elastic constants, from strained cells in the ground state's own method, give the speeds and the Debye temperature. Cahill's model gives the conductivity of a glass, and Slack's formula a rough one for the crystal, with no scattering calculated and the anharmonicity guessed from Poisson's ratio. In our test on 51 measured crystals, with r²SCAN's elastic constants, Slack's was typically off by a factor of 2.6, either way. The ground state's own program gives the stresses. Our own scripts fit the elastic constants to them, and apply the published formulas."}, "values": {"longitudinal_sound_speed_of_a_polycrystal_in_km/s": 7.03, "shear_sound_speed_of_a_polycrystal_in_km/s": 3.96, "Debye_mean_of_the_sound_speeds_in_km/s": 4.03, "highest_sound_speed_in_any_direction_in_km/s": 9.08, "lowest_sound_speed_in_any_direction_in_km/s": 2.7, "acoustic_impedance_of_a_polycrystal_in_MRayl": 40.2, "Debye_temperature_from_the_elastic_constants_in_K": 560, "least_lattice_thermal_conductivity_at_300_K_by_Cahill's_model_in_W/(m_K)": 1.41, "lattice_thermal_conductivity_at_300_K_by_Slack's_formula_in_W/(m_K)": null}, "structure": {"cell": {"a": 4.104}, "sites": [["Yb", "1a", 0, 0, 0], ["B", "6f", 0.2004, 0.5, 0.5]], "relaxed_in": "r²SCAN+rVV10", "starting_structure": "a calculated one from the Materials Project"}, "notes_on_the_results": {"notes": ["Sound, from the elastic constants by the DFT code's r²SCAN+rVV10: in a polycrystal 7.03 km/s lengthwise and 3.96 in shear, from a bulk modulus of 163 GPa, a shear modulus of 89.7 GPa and a density of 5.72 g/cm³. Its acoustic impedance is 40.2 MRayl.", "The three waves' speeds in km/s are 9.08, 2.70 and 2.70 along a. Over all directions they range from 2.70 to 9.08.", "Debye temperature: 560 K, from a mean speed of 4.03 km/s, which is over the single crystal's directions and weights the slowest waves most.", "Cahill's model gives 1.41 W/(m K) at 300 K for the conductivity that its lattice would have as a glass, which is roughly the least that it could have.", "In r²SCAN+rVV10 it is a metal, whose electrons carry and scatter heat, so Slack's estimate is left out."]}, "run_times": {"this_calculation": ["r²SCAN+rVV10 relaxation in a fixed cell for the elastic constants, 2 runs (7 atoms, 17×17×17 k-mesh, 5 steps): 32 s each on 16 vCPUs (AMD EPYC)."]}}